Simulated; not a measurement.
{"formula": "Ca3AlN3", "space_group": "Cmce", "property": "band gap", "method": {"name": "HSE06, without phonons or spin–orbit coupling, but for the values that name the coupling", "program": "dft", "known_error": "In our tests on 150 semiconductors to which it gave 1 to 4 eV, HSE06 missed the measured gap by 0.3 eV on average, and was up to about 1 eV too narrow in ionic ones."}, "notes": ["HSE06's band edges were sought on its k-mesh, at points where the ground state's bands lie at or near their edges, and where its own levels pointed to a narrower gap. So a place that symmetry doesn't fix is usually taken from those bands, and is only rough.", "Coordinates of k are in the reciprocal axes of the conventional cell."], "caution": "The crystal's structure or ground state is in some doubt; see the notes after the results.", "structure": {"cell": {"a": 14.91, "b": 5.514, "c": 9.682}, "sites": [["Ca", "8f", 0, 0.1288, 0.1615], ["Ca", "16g", 0.1814, 0.1458, 0.8645], ["Al", "8d", 0.4133, 0, 0], ["N", "8f", 0, 0.2034, 0.4074], ["N", "16g", 0.1567, 0.205, 0.6166]], "relaxed_in": "r²SCAN", "starting_structure": "a calculated one from the Alexandria database"}, "values": {"band_gap_eV": 3.31, "gap_type": "indirect", "valence_top_at": "zone-boundary point k = (1, 0, 0)", "conduction_bottom_at": "Γ", "least_direct_gap_eV": 3.37, "least_direct_gap_at": "near k = (0.33, 0, 0)", "band_gap_with_spin_orbit_eV": 3.31}, "ground_state": {"method": "r²SCAN", "program": "dft", "energy_above_hull_meV_per_atom": 54, "band_gap_eV": 2.49, "magnetic_order": "none"}, "notes_on_the_results": {"notes": ["Spin–orbit coupling doesn't change the gap in r²SCAN on this structure, and so is taken not to change HSE06's.", "The remaining notes are on the crystal's structure and ground state.", "The crystal lies 54 meV per atom above another structure of this formula, one from the Materials Project in space group P2_1/c."]}, "run_times": {"this_property": ["HSE06 single point with band energies (28 atoms, 32 k-points, bands at 1 k-point): 30 s on 16 vCPUs (AMD EPYC).", "r²SCAN+SOC single point with band energies (28 atoms, 24 k-points, with a search for the band edges over many further k-points): 26 s on 16 vCPUs (AMD EPYC).", "Together these used 15 vCPU-minutes.", "Of these, the runs added for a study of the band edges with spin–orbit coupling (methods run: r²SCAN+SOC) used 6.9 vCPU-minutes.", "A calculation may also rest on runs that weren't added for it."]}}